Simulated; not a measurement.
{"formula": "Sn2SF2", "space_group": "C2/m", "property": "relaxed structure and formation energy", "method": {"name": "r²SCAN+rVV10", "program": "our DFT code", "known_error": "On crystals of molecules or chains in our tests, it missed measured formation enthalpies by 0.07 eV per atom and volumes by 3% on average; but in 131 F-rich crystals, r²SCAN+rVV10, mostly without a U, made every volume smaller than the measured one, by 6% on average. Its competing phases and elements may have used any of our builds. Put on one zero, their energies agreed within 0.13 meV per atom in nine of ten, but about one magnetic run in fifty ended in another state."}, "notes": ["The values with spin–orbit coupling rest on a further run, with no atom moved. All the others leave it out. In our tests on six compounds, our DFT code and VASP differed by 0.01 eV per atom on average in the coupling's effect on the formation energy.", "The hull is built from a list of measured and predicted phases of these elements, in the same method. Most of those were relaxed by a learned potential and then loosely by DFT, which in a few left the potential's cell as it was.", "A label such as Sn1 counts that element's sites, in the structure's order.", "The formation energy is relative to grey Sn, orthorhombic S₈ and F₂ molecules.", "Our list of phases has no other structure of this formula, so none was compared.", "The gap in r²SCAN+rVV10 is typically 20 to 30% too narrow, by our tests."], "structure": {"cell": {"a": 9.154, "b": 7.815, "c": 5.634, "beta": 89.08}, "sites": [["Sn", "4g", 0, 0.2409, 0], ["Sn", "4i", 0.2849, 0, 0.5497], ["S", "4i", 0.1808, 0, 0.1233], ["F", "8j", 0.1286, 0.1885, 0.6412]], "relaxed_in": "r²SCAN+rVV10", "before_relaxation": {"source": "a calculated one from the Open Quantum Materials Database", "space_group": "C2/m", "cell": {"a": 9.116, "b": 7.847, "c": 5.292, "beta": 93.36}, "sites": [["Sn", "4g", 0, 0.2463, 0], ["Sn", "4i", 0.2921, 0, 0.5755], ["S", "4i", 0.1841, 0, 0.1163], ["F", "8j", 0.1305, 0.1984, 0.6322]]}}, "values": {"formation_energy_eV_per_atom": -1.625, "energy_above_hull_meV_per_atom": 51, "cohesive_energy_eV_per_atom": 3.98, "band_gap_eV": 1.68, "gap_is_direct": false, "least_direct_gap_eV": 1.9, "density_g_per_cm3": 5.07, "volume_Å3_per_atom": 20.15, "magnetic_order": "none", "formation_energy_with_spin_orbit_eV_per_atom": -1.614, "band_gap_with_spin_orbit_eV": 1.67, "least_direct_gap_with_spin_orbit_eV": 1.89, "dimensions_of_bonding": 1, "is_polar": false, "nearest_neighbours_Å": {"Sn–F": 2.11, "Sn–S": 2.6}, "neighbours": {"Sn1": "2 F at 2.36 Å (160° apart) and 2 S at 2.61 Å [SnF₂S₂, all to one side, with angles of 78, 88 and 160°]", "Sn2": "4 F (2 at 2.11 and 2 at 2.77 Å, the nearest two 88° apart) and 1 S at 2.60 Å [SnF₂S trigonal pyramid]", "S": "3 Sn (1 at 2.60 and 2 at 2.61 Å)", "F": "3 Sn (1 at 2.11, 1 at 2.36 and 1 at 2.77 Å, the nearest two 131° apart)"}, "shortest_distances_of_other_pairs_Å": {"Sn–Sn": 3.77}, "lowest_mixture_of_other_formulas": [{"formula": "SnF2", "space_group": "Pbcn", "share_of_atoms": 0.6, "formation_energy_eV_per_atom": -2.446, "structure_is_from": "our own calculations"}, {"formula": "SnS", "space_group": "Pnma", "share_of_atoms": 0.4, "formation_energy_eV_per_atom": -0.522, "structure_is_from": "the Materials Project"}], "energy_above_that_mixture_meV_per_atom": 51}, "notes_on_the_results": {"notes": ["DFT reaches this structure both by itself and after a learned potential has taken the relaxation's first steps. No distortion of lower symmetry was looked for, except any that an order of spins or orbitals brings, so the crystal may be unstable against one.", "Through its 2 S and 2 F, Sn1 shares an edge with 1 Sn, and corners with 6 Sn (Sn–F/S–Sn 108 to 131°). Through its 1 S and 4 F, Sn2 shares edges with 2 Sn, and corners with 6 Sn (Sn–F/S–Sn 108 to 131°).", "The strongest bonds, judged by their lengths, form chains, and the shortest contact between those is Sn–F at 2.77 Å.", "The SnF₂ in the mixture lies 5 meV per atom below a measured form, which is in space group C2/c (COD 1523455).", "No moments survive from a start with parallel spins.", "The band gap is indirect, from the zone-boundary point k = (1, 0, 0) to a point near k = (0, 0.73, 0.5). The least direct gap lies at a point near k = (0.97, 0, −0.19). Here k is in the reciprocal axes of the conventional cell."]}, "run_times": {"relaxation_and_ground_state": ["The learned potential PET-MAD, first guess at the structure, which DFT may not use (10 atoms): 19 s on 4 vCPUs (AMD EPYC).", "Our DFT code, r²SCAN+rVV10 single point, 3 runs (10 atoms): from 9 s (32 k-points) to 16 s (48 k-points, spin-polarised) on 4 vCPUs (Intel Xeon), summing to 41 s.", "Our DFT code, r²SCAN+rVV10 relaxation, 2 runs (10 atoms): 7 s (180 k-points, 2 steps) and 12 s (48 k-points, 9 steps) on 16 vCPUs (Intel Xeon).", "Our DFT code, r²SCAN+rVV10 relaxation, 2 runs (10 atoms, 7 steps): 17 s (30 k-points) and 28 s (32 k-points) on 4 vCPUs (Intel Xeon).", "Our DFT code, r²SCAN+rVV10 single point with band energies (10 atoms, 48 k-points, bands at 90 k-points): 7 s on 16 vCPUs (Intel Xeon).", "Our DFT code, r²SCAN+rVV10 single point with band energies, 2 runs (10 atoms, 48 k-points): 11 s (bands at 11 k-points) and 15 s (bands at 37 k-points) on 4 vCPUs (Intel Xeon).", "Our DFT code, r²SCAN+rVV10+SOC single point with band energies (10 atoms, 32 k-points, bands at 12 k-points): 15 s on 16 vCPUs (Intel Xeon).", "Together these used 20 vCPU-minutes."]}}